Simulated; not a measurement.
{"formula": "In2GaPuBr6", "space_group": "R3", "property": "refractive index and optical absorption", "method": {"name": "r²SCAN+rVV10 by independent particles, moved to HSE06's gap, without excitons, local fields, phonons or spin–orbit coupling", "program": "dft", "known_error": "We have no test on magnets, and in our tests on 54 other crystals with direct gaps over 1.2 eV, it missed the refractive index measured below the gap by 3% on average."}, "notes": ["Spin–orbit coupling, which is left out, splits a partly filled f shell, and may change the gap and this spectrum markedly.", "The onsets share the error of HSE06's gap. We have no test on such magnets, and in our tests on four magnetic dioxides of actinides HSE06 missed the measured gap by 0.3 eV on average.", "Coordinates of k are in the reciprocal axes of the conventional cell.", "The remaining notes are on the crystal's structure and ground state.", "A partly filled 5f shell has several states in r²SCAN, and a calculation can end in one that is up to 0.1 eV per atom above the lowest, with another gap and another ranking of the magnetic orders.", "r²SCAN puts the filled 5f levels of plutonium too high and the empty ones too low, so the real gap may be much wider than r²SCAN's, as it was by 1.5 to 2 eV in our tests of three dioxides.", "With spin–orbit coupling a gap in r²SCAN+rVV10 is usually too narrow, so it needn't be nearer the real one than the gap without.", "r²SCAN+rVV10 can choose the wrong magnetic order, or give one to a crystal that really has none."], "caution": "Some of these results are doubtful; see the notes after them.", "values": {"refractive_index_at_long_wavelengths": 2.02, "electronic_permittivity": 4.09, "refractive_index_at_589_nm": 2.09, "refractive_index_at_589_nm_by_polarisation": {"across c": 2.12, "along c": 2.05}, "birefringence_at_long_wavelengths": 0.059, "birefringence_at_589_nm": 0.067, "abbe_number": null, "onset_of_direct_absorption_at_1_per_μm_eV": 2.86, "onset_above_band_gap_eV": 0.23, "onset_of_direct_absorption_at_10_per_μm_eV": 4.8, "direct_absorption_at_589_nm_per_μm": 0, "efficiency_of_an_ideal_solar_cell_0.5_μm_thick_by_direct_absorption_percent": 4.7}, "structure": {"cell": {"a": 8.164, "c": 18.189}, "sites": [["In", "3a", 0, 0, 0], ["In", "3a", 0, 0, 0.4824], ["Ga", "3a", 0, 0, 0.2263], ["Pu", "3a", 0, 0, 0.7142], ["Br", "9b", -0.003, 0.4028, 0.4575], ["Br", "9b", 0.074, 0.6911, 0.281]], "relaxed_in": "r²SCAN+rVV10", "starting_structure": "a calculated one from the Alexandria database"}, "ground_state": {"method": "r²SCAN+rVV10", "program": "dft", "energy_above_hull_meV_per_atom": 86, "magnetic_order": "ferromagnetic", "kind_of_order_is_decided_in_this_method": false}, "notes_on_the_results": {"notes": ["Every transition is moved up by 1.62 eV, which makes the least direct gap 2.69 eV, as in HSE06. The band gap in HSE06 is 2.63 eV, and without phonons nothing is absorbed between the two.", "The transition across r²SCAN+rVV10's least direct gap, at the zone-boundary point k = (0, 0.5, 1), is forbidden or nearly so: its Kane energy 2|p|²/m is under 0.01 eV. The first transition at that point whose mean Kane energy is 1 eV or more lies 2.55 eV higher.", "The polarisations' onsets lie close together: their spread, from where one reaches 1 per μm to where all do, is 0.05 eV.", "Up to 10 eV, the mean ε₂, smoothed by 0.1 eV, has peaks of 0.32 at 3.9 eV and 7.7 at 7.1 eV.", "The mean index rises by 0.0620 from 656 to 486 nm, for an Abbe number of 17.7, which doesn't count, since the crystal absorbs at or near those wavelengths.", "Sunlight (AM1.5G) offers 4.7 mA/cm² above the band gap of 2.63 eV, of which a film 500 nm thick on a mirror, with no reflection at its front, absorbs 2.2 by direct transitions. With only the radiative loss of a perfect absorber with that gap, a film's efficiency would be 4.7%. That is as uncertain as the absorption near the edge.", "The shift exceeds the gap that it corrects, so the strength of the absorption near the edge is uncertain. Where that absorption is strong, the index is uncertain too, even at long wavelengths. In a magnet one shift for all transitions is crude, and those within an ion's own shell, which colour many such crystals, are missing. Its magnetic order, with its orbitals, has less symmetry than the given structure, and so adds to any difference between polarisations. Domains, or warmth, would average that part out. With Pu, spin–orbit coupling could lower the edge by anything from almost nothing to about 1.2 eV, and no value from this spectrum is corrected for that. If p, d or f levels of Pu form a band edge, spin–orbit coupling mixes them, which can brighten a weak or forbidden transition, though not one that parity forbids. r²SCAN+rVV10 misplaces the f levels of Pu, so the transitions from or to them are unreliable.", "The order of its spins splits polarisations that the given structure makes alike, so the spread of the onsets is unsure, and the birefringence may owe something to that order.", "The remaining notes are on the crystal's structure and ground state.", "The ground state's moments on plutonium are the spins alone, without the orbital moments that spin–orbit coupling brings. The real moments on plutonium, and their order, may be quite different, or they may vanish.", "The magnetic order is undecided, since the lowest states are too close to rank with confidence.", "A distortion to a lower symmetry strains the crystal by up to 0.9% and shifts atoms by up to 0.07 Å, which is averaged out in the structure that is given."]}, "run_times": {"this_property": ["HSE06 single point with band energies, 2 runs (10 atoms, 3×3×3 k-mesh, bands at 7 k-points, spin-polarised): 16 to 17 min each on 16 vCPUs (Intel Xeon).", "PBEsol+U single point, 2 runs (10 atoms, 8 k-points, spin-polarised): 22 to 79 s each on 4 vCPUs (Intel Xeon).", "PBEsol+U search for the lowest filling of the orbitals (10 atoms, 8 k-points, spin-polarised, light settings): 90 s on 4 vCPUs (Intel Xeon).", "r²SCAN+rVV10 single point with independent-particle optics, 2 runs (10 atoms, 5×5×5 k-mesh, spin-polarised): 9.2 min (1 k-point for the optics, 30 empty bands) and 27 min (72 empty bands, k·p interpolation between the k-points) on 16 vCPUs (Intel Xeon).", "Together these used 19 vCPU-hours."]}}